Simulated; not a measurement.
{"formula": "SrBiO3", "space_group": "C2/m", "property": "refractive index and optical absorption", "method": {"name": "r²SCAN by independent particles, moved to HSE06's gap, without excitons, local fields, phonons or spin–orbit coupling", "program": "dft", "known_error": "In our tests on 54 crystals with direct gaps over 1.2 eV, it missed the refractive index measured below the gap by 3% on average, while Abbe numbers were about a quarter too high, and absorption near the edge was often only half the measured."}, "notes": ["If p, d or f levels of Bi form a band edge, spin–orbit coupling mixes them, which can shrink the spread between polarisations.", "The onsets share the error of HSE06's gap. In our tests on 150 semiconductors to which it gave 1 to 4 eV, HSE06 missed the measured gap by 0.3 eV on average, and was up to about 1 eV too narrow in ionic ones.", "Coordinates of k are in the reciprocal axes of the conventional cell."], "caution": "Some of these results are doubtful; see the notes after them.", "values": {"refractive_index_at_long_wavelengths": 2.52, "electronic_permittivity": 6.35, "refractive_index_at_589_nm": 4.63, "refractive_index_at_589_nm_by_polarisation": {"at 50° from c": 4.06, "along b": 4.95, "at 15° from a": 5.0}, "birefringence_at_long_wavelengths": 0.102, "birefringence_at_589_nm": 0.943, "abbe_number": null, "onset_of_direct_absorption_at_1_per_μm_eV": 1.92, "onset_above_band_gap_eV": 0.86, "onset_of_direct_absorption_at_10_per_μm_eV": 1.98, "direct_absorption_at_589_nm_per_μm": 26, "efficiency_of_an_ideal_solar_cell_0.5_μm_thick_by_direct_absorption_percent": 11.3}, "structure": {"cell": {"a": 10.366, "b": 6.044, "c": 6.062, "beta": 124.71}, "sites": [["Sr", "4i", 0.2475, 0, 0.7265], ["Bi", "2a", 0, 0, 0], ["Bi", "2d", 0, 0.5, 0.5], ["O", "4i", 0.264, 0, 0.1539], ["O", "8j", 0.0637, 0.2569, 0.3272]], "relaxed_in": "r²SCAN", "starting_structure": "a calculated one from the Alexandria database"}, "ground_state": {"method": "r²SCAN", "program": "dft", "energy_above_hull_meV_per_atom": 19, "magnetic_order": "none"}, "notes_on_the_results": {"notes": ["Every transition is moved up by 0.55 eV, which makes the least direct gap 1.92 eV, as in HSE06. The band gap in HSE06 is 1.06 eV, and without phonons nothing is absorbed between the two.", "The transition across r²SCAN's least direct gap, at a point near k = (0.03, 0.1, 0.49), is allowed: its Kane energy 2|p|²/m is 1.99 eV, as a mean over polarisations.", "Some polarisation reaches 1 per μm at 1.92 eV, and at 2.06 eV all of them do, a spread of 0.14 eV. The first polarisation lies at 45° from c and the last at 10° from a, 89° apart.", "Up to 9 eV, the mean ε₂, smoothed, has peaks of 14 at 2.2 eV, 2.9 at 4.1 eV, 4.2 at 5.6 eV and 5.9 at 6.8 eV.", "Light of 589 nm lies above the direct gap, so the index there is the real part of a complex one, which we haven't tested and which can change fast with the wavelength. The mean index doesn't rise from 656 nm to 486, where it is 3.59 and 1.39, so it has no Abbe number.", "Sunlight (AM1.5G) offers 45.2 mA/cm² above the band gap of 1.06 eV, of which a film 500 nm thick on a mirror, with no reflection at its front, absorbs 16.5 by direct transitions. With only the radiative loss of a perfect absorber with that gap, a film's efficiency would be 11.3%. With so indirect a gap a real film also absorbs with a phonon's help, as silicon does, and could be far more efficient.", "Spin–orbit coupling, which is left out, narrows the least direct gap by 0.07 eV, and may move the onsets by as much.", "The remaining notes are on the crystal's structure and ground state.", "The crystal lies 19 meV per atom above another structure of this formula, a measured one (COD 1008815) in space group P2_1/c.", "At its size, the gap in r²SCAN is typically 20 to 40% too narrow, by our tests, and can be under half the real one."]}, "run_times": {"this_property": ["HSE06 single point with band energies (10 atoms, 105 k-points, bands at 6 k-points): 24 s on 16 vCPUs (Intel Xeon).", "r²SCAN single point with independent-particle optics, 2 runs (10 atoms, 192 k-points): 17 s (1 k-point for the optics, 24 empty bands) and 8.0 min (43 empty bands) on 4 vCPUs (AMD EPYC).", "Together these used 39 vCPU-minutes."]}}